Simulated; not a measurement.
{"formula": "Ca2Mg3Ag", "space_group": "P6_3/mmc", "property": "optical response and colour of a metal", "method": {"name": "r²SCAN", "program": "dft", "known_error": "In our tests on 21 metals, its reflectance near 633 nm missed the measured one by 4 percentage points in the median, but by 19 to 28 in copper, TiN and AuAl₂, and in an earlier test by 38 in VN."}, "notes": ["The spectrum is that of independent particles, without local fields or spin–orbit coupling. The free electrons' damping isn't calculated, but taken as 0.1 eV. The transitions between bands are smeared by 0.1 eV, and their lifetimes, which would smooth peaks and dips, are left out.", "A reflectance is a flat surface's at normal incidence, and the colour is that of its mirror reflection in daylight. They and ε are means over polarisations. The film is free-standing and has that mean ε, and the sunlight is AM1.5G. The sphere is far smaller than the wavelength, and a value for a range is a mean over photon energy.", "The lowest plasmon is taken as the first energy at which ε₁ rises through zero with an ε₂ under 2, or under 5 if that zero is sharp. The strongest peak of energy loss can lie far higher. Over 8 eV ε₁ often grazes zero, so the plasmon can be many eV wide, and another zero could have counted. Its energy hasn't been tested against measurement."], "structure": {"cell": {"a": 6.083, "c": 9.724}, "sites": [["Ca", "4f", "1/3", "2/3", 0.0588], ["Mg", "6h", 0.836, 0.672, 0.25], ["Ag", "2a", 0, 0, 0]], "relaxed_in": "r²SCAN", "starting_structure": "a calculated one from the Alexandria database"}, "values": {"unscreened_plasma_energy_of_free_electrons_eV": 4.51, "polarisation_of_plasmon_and_onset": "none, as they are those of the mean ε", "lowest_plasmon_eV": 9.5, "interband_onset_eV": null, "reflectance_percent": {"450 nm": 66, "550 nm": 82, "633 nm": 83, "650 nm": 83}, "permittivity_at_633_nm": {"ε1": -16, "ε2": 7.1}, "interband_ε2": {"0.5 eV": 88, "0.75 eV": 41, "1 eV": 34, "1.25 eV": 23, "1.5 eV": 16, "2 eV": 6.3, "3 eV": 3.8, "5 eV": 3.5}, "plasmonic_quality_−ε1/ε2_at_633_nm": 2.2, "colour_CIELAB": {"L*": 92, "a*": -3, "b*": 11, "C*": 11}, "sunlight_absorbed_by_an_opaque_piece_percent": 21, "daylight_through_a_10_nm_film_percent": 47, "width_of_hyperbolic_range_eV": 0.0, "absorption_of_a_small_sphere_in_water_um2_per_um3": {"400 to 700 nm": 37, "700 to 1350 nm": 3.0}, "mean_interband_ε2_from_800_to_2500_nm": 35}, "ground_state": {"method": "r²SCAN", "program": "dft", "energy_above_hull_meV_per_atom": 20, "magnetic_order": "none"}, "notes_on_the_results": {"notes": ["The free electrons' plasma energy is 4.51 eV (4.5 across c and 4.6 along c). With the transitions between bands, the lowest plasmon lies at 9.50 eV, where the mean ε₁ rises through zero and ε₂, with the free electrons' part, is 0.39.", "Up to 8 eV, the mean ε₂ of the transitions between bands has a local peak of 3.5 at 5.0 eV. It is already over 1 at 0.3 eV, the lowest energy that is looked at, so no onset is given. A clear window, in which it stays under 1 just above the plasmon, is looked for only where the plasmon lies under 5 eV.", "At 633 nm, depending on the polarisation, it reflects 84% across c and 81% along c, a contrast of 3 points.", "Between 0.5 and 5 eV, a small sphere of it in water absorbs with its most prominent peak at 3.77 eV, where its cross-section for each volume is 130 μm² per μm³ and ε is −3.2 + 2.9i for the polarisation that absorbs most. The sphere's plasmon needs ε₁ near −3.5 and a small ε₂."]}, "run_times": {"this_property": ["r²SCAN single point with independent-particle optics (12 atoms, 245 k-points, 178 bands, k·p interpolation between the k-points): 88 s on 4 vCPUs (AMD EPYC)."]}}